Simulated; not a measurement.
{"material": "NiP on AlN(10-10)", "family": "contacts to nitride semiconductors", "design": {"semiconductor": "AlN", "face": "(10-10)", "contact": "NiP"}, "name": "NiP on AlN(10-10)", "semiconductor": "AlN", "semiconductor_face": "(10-10)", "contact": "NiP", "contact_structure": "relaxed from COD 1537574", "contact_space_group": "Pbca", "spin": "none, so any magnetic order is left out", "terminating_element": null, "segregated_element": null, "method": "Periodic cells of alternating semiconductor and contact, each with two interfaces and its own orientation of the contact, which takes the strain. The learned potential PET-MAD chose each cell's endings and arrangement. Our DFT code then relaxed all but the semiconductor's middle in r²SCAN (PAW, 480 eV). A barrier joins r²SCAN's Fermi level to the bulk's HSE06 band edges through the electrostatic potential in that middle, with spin–orbit coupling in the valence edge. It and the interface energy are means of the cell's two interfaces. The interface energy is against the bulk semiconductor and the strained contact, whose strain energy is the learned potential's, at the chemical potentials given, which are in the middle of any range that is left free, and against the pure element for any added atoms. That with no reservoir has each cell at the potentials that favour it least, of those that the two crystals allow. A relaxation has settled once its forces are under 0.12 eV/Å and the next step promises under 0.03 eV, or once they are under 0.35 eV/Å and two steps have gained under 0.03 eV.", "check_against_measurements": {"summary": "This method failed its comparison with measurements on such contacts. Against published electron barriers of 13 contacts on GaN and AlN, it was 1.16 eV off (root mean square), though studies of n-type and p-type layers differ by more than that among themselves. Within one study, the difference between two contacts was 1.00 eV off, which is worse than the 0.42 eV of predicting none. AlGaN₂, BN, most compounds and interface energies are unchecked. That comparison came before the search was made to favour stoichiometric faces, and a rerun of most of its cases was still worse than predicting none. The calculated gaps of GaN and AlN are 3.15 and 5.61 eV, against a measured 3.43 (Liu et al., MRS Proceedings) and 6.02 (Physical Review B 82, 075208, 2010). So these values are this method's, and aren't known to be a real contact's.", "properties": {}}, "notes": ["every interface is clean and at 0 K; the search lets the outer 3 to 4 Å of each crystal mix, which for a reactive metal can take up most or all of the contact, as that may be only 11 Å thick", "the search is short and can miss the lowest arrangement, and the barriers have no image lowering or band bending", "the k-mesh is shifted to leave out the zone's centre, so states at a band's very edge aren't sampled; a negative barrier means that the Fermi level lies in the band, and its size is rough", "VASP supplied the band edges' small steps from the k-mesh to the true extrema, and the spin–orbit shift", "in choosing the cells, any more or less N than a stoichiometric face has was priced at whichever end of the semiconductor's range of chemical potentials favours it least"], "electron_barrier_eV": 2.34, "hole_barrier_eV": 3.27, "hse06_band_gap_eV": 5.61, "interface_energy_J_per_m2": 2.1, "interface_energy_with_no_reservoir_J_per_m2": 2.14, "values_are": "means over the cells", "cells_without_a_result": 0, "barrier_standard_error_eV": 0.19, "barrier_standard_error_is": "from the 0.27 eV by which such a contact's cells usually scatter", "chemical_potentials_against_the_elements_eV": {"Al": -1.63, "N": -1.63, "Ni": -0.47, "P": -0.47}, "cells": [{"contact_face": "(010)", "contact_strains_percent": [3.6, 2.5], "area_angstrom2": 30.9, "formula": "Al36N36Ni16P16", "electron_barrier_eV": 2.43, "hole_barrier_eV": 3.17, "interface_energy_J_per_m2": 1.98, "k_mesh": [6, 4, 1], "largest_force_eV_per_angstrom": 0.1, "relaxation_settled": true, "thickest_mixed_layer_angstrom": 0.0, "contact_atoms": 32, "contact_atoms_over_3.6_angstrom_from_the_semiconductors": 18, "structure_from_the_learned_potential": {"lattice_angstrom": [[0.0, 4.974, 0.0], [-6.212, 0.0, 0.0], [-0.56, 0.002, 37.626]], "species": ["P", "P", "Ni", "Ni", "P", "Ni", "Ni", "P", "N", "Al", "N", "Al", "Al", "N", "N", "Al", "N", "Al", "N", "Al", "N", "N", "Al", "Al", "Al", "N", "Al", "N", "Al", "N", "Al", "N", "Al", "N", "Al", "N", "Al", "N", "Al", "N", "Al", "N", "Al", "N", "Al", "N", "Al", "N", "Al", "N", "Al", "N", "Al", "N", "Al", "N", "Al", "N", "Al", "N", "Al", "N", "Al", "N", "Al", "Al", "N", "N", "Al", "N", "Al", "N", "Al", "N", "N", "Al", "Al", "N", "Al", "N", "P", "Ni", "Ni", "P", "Ni", "Ni", "P", "P", "P", "P", "Ni", "Ni", "Ni", "Ni", "P", "P", "P", "P", "Ni", "Ni", "Ni", "Ni", "P", "P"], "cartesian_positions_angstrom": [[-3.356, 1.748, -14.633], [-0.878, 4.159, -14.529], [-4.857, 3.381, -14.496], [-5.626, 0.934, -14.239], [-3.847, 4.975, -13.328], [-1.703, 0.807, -13.317], [-2.45, 3.228, -13.175], [-0.294, 2.507, -12.954], [-6.205, 3.093, -11.324], [-0.021, 5.022, -11.27], [-3.07, 3.097, -11.141], [-3.124, 4.946, -11.097], [-4.618, 2.492, -10.357], [-4.72, 0.608, -10.313], [-1.531, 0.6, -10.304], [-1.571, 2.491, -10.293], [-4.672, 3.084, -8.558], [-4.682, 4.981, -8.502], [-1.532, 3.082, -8.522], [-1.542, 4.974, -8.484], [-3.113, 0.598, -7.641], [-0.004, 0.599, -7.609], [-3.11, 2.501, -7.631], [-6.203, 2.493, -7.611], [0.001, 0.01, -5.81], [0.002, 3.088, -5.833], [-3.107, 0.015, -5.823], [-3.107, 3.088, -5.847], [-1.553, 2.501, -4.931], [-1.553, 0.602, -4.931], [-4.659, 2.501, -4.931], [-4.659, 0.602, -4.931], [-4.659, 0.014, -3.138], [-4.659, 3.089, -3.138], [-1.553, 0.014, -3.138], [-1.553, 3.089, -3.138], [0.0, 2.501, -2.242], [0.0, 0.602, -2.242], [-3.106, 2.501, -2.242], [-3.106, 0.602, -2.242], [-3.106, 0.014, -0.448], [-3.106, 3.089, -0.448], [0.0, 0.014, -0.448], [0.0, 3.089, -0.448], [-4.659, 2.501, 0.448], [-4.659, 0.602, 0.448], [-1.553, 2.501, 0.448], [-1.553, 0.602, 0.448], [-1.553, 0.014, 2.242], [-1.553, 3.089, 2.242], [-4.659, 0.014, 2.242], [-4.659, 3.089, 2.242], [-3.106, 2.501, 3.138], [-3.106, 0.602, 3.138], [0.0, 2.501, 3.138], [0.0, 0.602, 3.138], [0.0, 0.014, 4.931], [0.0, 3.089, 4.931], [-3.106, 0.014, 4.931], [-3.106, 3.089, 4.931], [-1.553, 2.498, 5.81], [-1.556, 0.602, 5.833], [-4.657, 2.502, 5.823], [-4.658, 0.602, 5.846], [-1.561, 4.982, 7.611], [-4.654, 4.989, 7.631], [-1.549, 3.088, 7.609], [-4.652, 3.087, 7.641], [-0.01, 2.49, 8.485], [-0.021, 0.598, 8.522], [-3.082, 2.497, 8.501], [-3.092, 0.599, 8.557], [-6.193, 4.981, 10.294], [-0.024, 3.09, 10.303], [-3.044, 3.098, 10.312], [-3.147, 4.982, 10.357], [-4.642, 2.463, 11.097], [-4.694, 0.613, 11.139], [-1.534, 2.538, 11.272], [-1.561, 0.609, 11.325], [-1.257, 4.997, 12.955], [-5.313, 0.743, 13.179], [-6.057, 3.298, 13.317], [-3.917, 2.49, 13.329], [-2.135, 3.422, 14.234], [-2.908, 0.896, 14.496], [-0.672, 1.675, 14.527], [-4.408, 4.236, 14.633], [-1.392, 4.142, 16.344], [-3.836, 1.659, 16.44], [-5.338, 3.378, 16.49], [-6.088, 0.879, 16.506], [-2.214, 0.722, 17.787], [-2.965, 3.223, 17.81], [-0.741, 2.437, 17.876], [-4.465, 4.925, 17.896], [-1.37, 4.923, 19.747], [-3.857, 2.437, 19.73], [-5.357, 0.731, 19.815], [-6.107, 3.207, 19.838], [-2.231, 3.365, 21.118], [-2.985, 0.89, 21.131], [-4.484, 4.143, 21.186], [-0.718, 1.653, 21.28]]}, "structure_relaxed_in_r2scan": {"lattice_angstrom": [[0.0, 4.974, 0.0], [-6.212, 0.0, 0.0], [-0.494, 0.002, 37.736]], "species": ["P", "P", "Ni", "Ni", "P", "Ni", "Ni", "P", "N", "Al", "N", "Al", "Al", "N", "N", "Al", "N", "Al", "N", "Al", "N", "N", "Al", "Al", "Al", "N", "Al", "N", "Al", "N", "Al", "N", "Al", "N", "Al", "N", "Al", "N", "Al", "N", "Al", "N", "Al", "N", "Al", "N", "Al", "N", "Al", "N", "Al", "N", "Al", "N", "Al", "N", "Al", "N", "Al", "N", "Al", "N", "Al", "N", "Al", "Al", "N", "N", "Al", "N", "Al", "N", "Al", "N", "N", "Al", "Al", "N", "Al", "N", "P", "Ni", "Ni", "P", "Ni", "Ni", "P", "P", "P", "P", "Ni", "Ni", "Ni", "Ni", "P", "P", "P", "P", "Ni", "Ni", "Ni", "Ni", "P", "P"], "cartesian_positions_angstrom": [[-3.348, 1.743, -14.639], [-0.845, 4.161, -14.574], [-4.859, 3.385, -14.439], [-5.611, 0.957, -14.338], [-3.825, 4.979, -13.341], [-1.66, 0.774, -13.29], [-2.41, 3.232, -13.215], [-0.28, 2.507, -12.966], [-6.197, 3.1, -11.306], [-0.031, 5.033, -11.293], [-3.068, 3.117, -11.117], [-3.125, 4.958, -11.108], [-4.613, 2.503, -10.367], [-4.722, 0.621, -10.306], [-1.536, 0.615, -10.286], [-1.566, 2.5, -10.314], [-4.673, 3.091, -8.544], [-4.684, 4.989, -8.52], [-1.53, 3.089, -8.512], [-1.543, 4.982, -8.501], [-3.115, 0.603, -7.633], [-0.003, 0.603, -7.601], [-3.109, 2.506, -7.644], [-6.204, 2.498, -7.619], [0.0, 0.011, -5.821], [0.002, 3.089, -5.822], [-3.108, 0.016, -5.836], [-3.107, 3.088, -5.838], [-1.553, 2.501, -4.931], [-1.553, 0.602, -4.931], [-4.659, 2.501, -4.931], [-4.659, 0.602, -4.931], [-4.659, 0.014, -3.138], [-4.659, 3.089, -3.138], [-1.553, 0.014, -3.138], [-1.553, 3.089, -3.138], [0.0, 2.501, -2.242], [0.0, 0.602, -2.242], [-3.106, 2.501, -2.242], [-3.106, 0.602, -2.242], [-3.106, 0.014, -0.448], [-3.106, 3.089, -0.448], [0.0, 0.014, -0.448], [0.0, 3.089, -0.448], [-4.659, 2.501, 0.448], [-4.659, 0.602, 0.448], [-1.553, 2.501, 0.448], [-1.553, 0.602, 0.448], [-1.553, 0.014, 2.242], [-1.553, 3.089, 2.242], [-4.659, 0.014, 2.242], [-4.659, 3.089, 2.242], [-3.106, 2.501, 3.138], [-3.106, 0.602, 3.138], [0.0, 2.501, 3.138], [0.0, 0.602, 3.138], [0.0, 0.014, 4.931], [0.0, 3.089, 4.931], [-3.106, 0.014, 4.931], [-3.106, 3.089, 4.931], [-1.554, 2.498, 5.82], [-1.556, 0.602, 5.821], [-4.657, 2.502, 5.835], [-4.658, 0.602, 5.837], [-1.564, 4.986, 7.617], [-4.658, 4.994, 7.642], [-1.553, 3.091, 7.598], [-4.652, 3.09, 7.631], [-0.012, 2.496, 8.498], [-0.026, 0.604, 8.508], [-3.083, 2.504, 8.517], [-3.095, 0.607, 8.541], [-6.204, 4.989, 10.309], [-0.022, 3.104, 10.281], [-3.047, 3.111, 10.302], [-3.157, 4.992, 10.363], [-4.645, 2.474, 11.102], [-4.702, 0.633, 11.112], [-1.526, 2.549, 11.289], [-1.574, 0.617, 11.3], [-1.282, 4.997, 12.959], [-5.364, 0.747, 13.207], [-6.114, 3.263, 13.282], [-3.95, 2.495, 13.334], [-2.164, 3.447, 14.327], [-2.917, 0.901, 14.432], [-0.719, 1.677, 14.565], [-4.427, 4.232, 14.63], [-1.366, 4.145, 16.413], [-3.849, 1.627, 16.463], [-5.338, 3.373, 16.536], [-6.084, 0.882, 16.524], [-2.221, 0.705, 17.862], [-2.962, 3.2, 17.815], [-0.747, 2.435, 17.909], [-4.455, 4.922, 17.932], [-1.319, 4.921, 19.816], [-3.823, 2.435, 19.792], [-5.315, 0.712, 19.91], [-6.056, 3.191, 19.862], [-2.192, 3.369, 21.201], [-2.938, 0.886, 21.187], [-4.428, 4.114, 21.262], [-0.698, 1.657, 21.312]]}}, {"contact_face": "(011)", "contact_strains_percent": [2.5, 2.2], "area_angstrom2": 46.3, "formula": "Al54N54Ni25P24", "electron_barrier_eV": 2.25, "hole_barrier_eV": 3.36, "interface_energy_J_per_m2": 2.21, "rough_electron_barriers_at_the_semiconductors_upper_and_lower_faces_from_the_field_in_its_middle_eV": [2.18, 2.32], "k_mesh": [6, 4, 1], "largest_force_eV_per_angstrom": 0.072, "relaxation_settled": true, "thickest_mixed_layer_angstrom": 0.0, "contact_atoms": 49, "contact_atoms_over_3.6_angstrom_from_the_semiconductors": 32, "structure_from_the_learned_potential": {"lattice_angstrom": [[0.0, 4.974, 0.0], [-9.318, 0.0, 0.0], [0.302, 0.268, 37.841]], "species": ["P", "Ni", "Ni", "P", "P", "Ni", "Ni", "P", "Ni", "Ni", "P", "P", "Al", "N", "Al", "N", "N", "Al", "Al", "N", "N", "Al", "N", "Al", "N", "Al", "N", "Al", "Al", "N", "N", "N", "N", "Al", "Al", "Al", "Al", "N", "Al", "N", "Al", "N", "Al", "N", "Al", "N", "Al", "N", "Al", "N", "Al", "N", "Al", "N", "Al", "N", "Al", "N", "Al", "N", "Al", "N", "Al", "N", "Al", "N", "Al", "N", "Al", "N", "Al", "N", "Al", "N", "Al", "N", "Al", "N", "Al", "N", "Al", "N", "Al", "N", "Al", "N", "Al", "N", "Al", "N", "Al", "N", "Al", "N", "Al", "N", "Al", "Al", "Al", "N", "N", "N", "N", "Al", "Al", "Al", "N", "N", "Al", "Al", "N", "N", "N", "Al", "Al", "N", "N", "Al", "Al", "N", "P", "P", "Ni", "Ni", "Ni", "Ni", "P", "P", "Ni", "P", "Ni", "P", "Ni", "P", "Ni", "P", "Ni", "Ni", "P", "Ni", "P", "P", "Ni", "P", "Ni", "Ni", "P", "Ni", "P", "P", "Ni", "P", "Ni", "Ni", "P", "Ni", "P"], "cartesian_positions_angstrom": [[-2.521, 4.911, -15.158], [-5.242, 3.341, -15.109], [-4.611, 0.8, -15.337], [-6.653, 1.716, -14.859], [-8.83, 4.174, -14.228], [-1.5, 3.199, -14.152], [-1.032, 0.782, -13.534], [-5.624, 4.92, -13.518], [-7.795, 0.779, -13.211], [-7.023, 3.194, -13.191], [-3.05, 2.158, -12.86], [-9.165, 2.455, -12.745], [-3.078, 0.092, -11.333], [-3.079, 3.11, -11.308], [-9.325, 5.01, -11.203], [-0.019, 3.08, -11.161], [-6.256, 3.103, -11.188], [-6.199, 4.953, -11.156], [-4.694, 2.507, -10.389], [-4.619, 0.609, -10.353], [-1.559, 0.59, -10.306], [-1.593, 2.482, -10.277], [-7.775, 0.6, -10.299], [-7.717, 2.488, -10.259], [-4.652, 3.085, -8.574], [-4.643, 4.985, -8.533], [-1.561, 3.084, -8.527], [-1.561, 4.978, -8.492], [-7.767, 4.974, -8.48], [-7.775, 3.083, -8.499], [-6.2, 0.598, -7.639], [-3.109, 0.6, -7.625], [-0.006, 0.596, -7.62], [-3.121, 2.496, -7.622], [-6.198, 2.5, -7.624], [-0.007, 2.491, -7.603], [-6.207, 0.014, -5.824], [-6.208, 3.088, -5.841], [-3.107, 0.013, -5.819], [-3.108, 3.088, -5.842], [-0.002, 0.011, -5.812], [-0.003, 3.088, -5.831], [-7.765, 2.501, -4.931], [-7.765, 0.602, -4.931], [-4.659, 2.501, -4.931], [-4.659, 0.602, -4.931], [-1.553, 2.501, -4.931], [-1.553, 0.602, -4.931], [-4.659, 0.014, -3.138], [-4.659, 3.089, -3.138], [-1.553, 0.014, -3.138], [-1.553, 3.089, -3.138], [-7.765, 0.014, -3.138], [-7.765, 3.089, -3.138], [-6.212, 2.501, -2.242], [-6.212, 0.602, -2.242], [-3.106, 2.501, -2.242], [-3.106, 0.602, -2.242], [0.0, 2.501, -2.242], [0.0, 0.602, -2.242], [-3.106, 0.014, -0.448], [-3.106, 3.089, -0.448], [0.0, 0.014, -0.448], [0.0, 3.089, -0.448], [-6.212, 0.014, -0.448], [-6.212, 3.089, -0.448], [-4.659, 2.501, 0.448], [-4.659, 0.602, 0.448], [-1.553, 2.501, 0.448], [-1.553, 0.602, 0.448], [-7.765, 2.501, 0.448], [-7.765, 0.602, 0.448], [-1.553, 0.014, 2.242], [-1.553, 3.089, 2.242], [-7.765, 0.014, 2.242], [-7.765, 3.089, 2.242], [-4.659, 0.014, 2.242], [-4.659, 3.089, 2.242], [-3.106, 2.501, 3.138], [-3.106, 0.602, 3.138], [0.0, 2.501, 3.138], [0.0, 0.602, 3.138], [-6.212, 2.501, 3.138], [-6.212, 0.602, 3.138], [0.0, 0.014, 4.931], [0.0, 3.089, 4.931], [-6.212, 0.014, 4.931], [-6.212, 3.089, 4.931], [-3.106, 0.014, 4.931], [-3.106, 3.089, 4.931], [-1.552, 2.499, 5.82], [-1.553, 0.6, 5.845], [-7.766, 2.5, 5.818], [-7.768, 0.602, 5.84], [-4.657, 2.499, 5.811], [-4.657, 0.602, 5.833], [-4.656, 4.982, 7.604], [-7.773, 4.988, 7.619], [-1.542, 4.98, 7.623], [-4.65, 3.088, 7.62], [-1.551, 3.083, 7.633], [-7.767, 3.088, 7.63], [-6.203, 0.607, 8.505], [-6.204, 2.498, 8.482], [-3.105, 2.49, 8.497], [0.0, 2.492, 8.515], [-3.104, 0.595, 8.537], [-0.006, 0.593, 8.565], [-6.262, 5.002, 10.271], [-3.098, 4.954, 10.283], [-6.191, 3.115, 10.297], [-0.005, 3.081, 10.329], [-3.104, 3.07, 10.323], [-9.27, 4.97, 10.366], [-7.751, 2.479, 11.164], [-7.738, 0.635, 11.187], [-4.654, 0.65, 11.185], [-1.548, 2.503, 11.246], [-4.663, 2.572, 11.241], [-1.581, 0.544, 11.27], [-4.892, 0.112, 12.795], [-1.694, 4.921, 12.932], [-7.037, 0.84, 13.2], [-6.293, 3.414, 13.254], [-1.199, 2.921, 13.51], [-3.684, 3.515, 13.581], [-8.392, 2.571, 13.643], [-5.171, 1.856, 14.225], [-3.114, 1.01, 14.259], [-7.237, 4.435, 15.016], [-8.64, 1.079, 15.296], [-2.183, 2.702, 15.438], [-9.273, 3.514, 15.603], [-3.66, 4.408, 15.894], [-6.092, 1.13, 16.138], [-7.725, 2.481, 16.783], [-5.728, 3.627, 16.606], [-2.594, 1.133, 16.96], [-0.479, 0.219, 17.049], [-2.061, 3.64, 17.494], [-4.614, 1.974, 17.652], [-6.246, 0.226, 18.182], [-8.965, 3.5, 18.342], [-1.224, 1.915, 18.688], [-8.344, 1.031, 18.68], [-5.257, 3.531, 19.335], [-3.069, 4.416, 19.351], [-4.637, 1.037, 19.668], [-7.353, 2.701, 19.814], [-8.994, 4.452, 20.358], [-2.235, 1.159, 20.566], [-3.81, 2.725, 20.977], [-1.707, 3.644, 21.059], [-7.874, 1.144, 21.427], [-5.838, 0.029, 21.23], [-7.463, 3.635, 21.827], [-0.672, 1.909, 22.07]]}, "structure_relaxed_in_r2scan": {"lattice_angstrom": [[0.0, 4.974, 0.0], [-9.318, 0.0, 0.0], [0.384, 0.23, 37.942]], "species": ["P", "Ni", "Ni", "P", "P", "Ni", "Ni", "P", "Ni", "Ni", "P", "P", "Al", "N", "Al", "N", "N", "Al", "Al", "N", "N", "Al", "N", "Al", "N", "Al", "N", "Al", "Al", "N", "N", "N", "N", "Al", "Al", "Al", "Al", "N", "Al", "N", "Al", "N", "Al", "N", "Al", "N", "Al", "N", "Al", "N", "Al", "N", "Al", "N", "Al", "N", "Al", "N", "Al", "N", "Al", "N", "Al", "N", "Al", "N", "Al", "N", "Al", "N", "Al", "N", "Al", "N", "Al", "N", "Al", "N", "Al", "N", "Al", "N", "Al", "N", "Al", "N", "Al", "N", "Al", "N", "Al", "N", "Al", "N", "Al", "N", "Al", "Al", "Al", "N", "N", "N", "N", "Al", "Al", "Al", "N", "N", "Al", "Al", "N", "N", "N", "Al", "Al", "N", "N", "Al", "Al", "N", "P", "P", "Ni", "Ni", "Ni", "Ni", "P", "P", "Ni", "P", "Ni", "P", "Ni", "P", "Ni", "P", "Ni", "Ni", "P", "Ni", "P", "P", "Ni", "P", "Ni", "Ni", "P", "Ni", "P", "P", "Ni", "P", "Ni", "Ni", "P", "Ni", "P"], "cartesian_positions_angstrom": [[-2.533, 4.959, -15.164], [-5.3, 3.352, -15.162], [-4.647, 0.793, -15.33], [-6.714, 1.766, -14.897], [-8.819, 4.197, -14.271], [-1.471, 3.243, -14.158], [-1.046, 0.813, -13.484], [-5.638, 4.907, -13.534], [-7.789, 0.778, -13.231], [-7.056, 3.216, -13.176], [-3.042, 2.129, -12.859], [-9.158, 2.488, -12.762], [-3.069, 0.095, -11.349], [-3.072, 3.124, -11.288], [-9.337, 5.024, -11.227], [-0.019, 3.095, -11.155], [-6.244, 3.124, -11.151], [-6.186, 4.968, -11.172], [-4.681, 2.516, -10.393], [-4.614, 0.62, -10.34], [-1.555, 0.605, -10.285], [-1.593, 2.49, -10.286], [-7.777, 0.612, -10.303], [-7.716, 2.498, -10.28], [-4.646, 3.09, -8.557], [-4.64, 4.99, -8.546], [-1.556, 3.088, -8.516], [-1.558, 4.984, -8.501], [-7.766, 4.98, -8.504], [-7.776, 3.087, -8.496], [-6.2, 0.602, -7.638], [-3.107, 0.603, -7.617], [-0.002, 0.598, -7.613], [-3.117, 2.5, -7.626], [-6.197, 2.505, -7.635], [-0.004, 2.494, -7.61], [-6.208, 0.016, -5.835], [-6.209, 3.088, -5.836], [-3.108, 0.014, -5.826], [-3.107, 3.089, -5.832], [-0.0, 0.012, -5.821], [-0.002, 3.088, -5.823], [-7.765, 2.501, -4.931], [-7.765, 0.602, -4.931], [-4.659, 2.501, -4.931], [-4.659, 0.602, -4.931], [-1.553, 2.501, -4.931], [-1.553, 0.602, -4.931], [-4.659, 0.014, -3.138], [-4.659, 3.089, -3.138], [-1.553, 0.014, -3.138], [-1.553, 3.089, -3.138], [-7.765, 0.014, -3.138], [-7.765, 3.089, -3.138], [-6.212, 2.501, -2.242], [-6.212, 0.602, -2.242], [-3.106, 2.501, -2.242], [-3.106, 0.602, -2.242], [0.0, 2.501, -2.242], [0.0, 0.602, -2.242], [-3.106, 0.014, -0.448], [-3.106, 3.089, -0.448], [0.0, 0.014, -0.448], [0.0, 3.089, -0.448], [-6.212, 0.014, -0.448], [-6.212, 3.089, -0.448], [-4.659, 2.501, 0.448], [-4.659, 0.602, 0.448], [-1.553, 2.501, 0.448], [-1.553, 0.602, 0.448], [-7.765, 2.501, 0.448], [-7.765, 0.602, 0.448], [-1.553, 0.014, 2.242], [-1.553, 3.089, 2.242], [-7.765, 0.014, 2.242], [-7.765, 3.089, 2.242], [-4.659, 0.014, 2.242], [-4.659, 3.089, 2.242], [-3.106, 2.501, 3.138], [-3.106, 0.602, 3.138], [0.0, 2.501, 3.138], [0.0, 0.602, 3.138], [-6.212, 2.501, 3.138], [-6.212, 0.602, 3.138], [0.0, 0.014, 4.931], [0.0, 3.089, 4.931], [-6.212, 0.014, 4.931], [-6.212, 3.089, 4.931], [-3.106, 0.014, 4.931], [-3.106, 3.089, 4.931], [-1.553, 2.502, 5.828], [-1.553, 0.603, 5.834], [-7.766, 2.504, 5.83], [-7.767, 0.605, 5.833], [-4.658, 2.502, 5.821], [-4.657, 0.605, 5.824], [-4.66, 4.991, 7.611], [-7.775, 4.998, 7.63], [-1.547, 4.989, 7.628], [-4.655, 3.095, 7.612], [-1.555, 3.091, 7.622], [-7.768, 3.097, 7.625], [-6.202, 0.617, 8.5], [-6.206, 2.511, 8.505], [-3.109, 2.504, 8.509], [-0.004, 2.506, 8.526], [-3.11, 0.607, 8.526], [-0.013, 0.606, 8.546], [-6.267, 5.02, 10.292], [-3.103, 4.973, 10.294], [-6.19, 3.136, 10.293], [-0.011, 3.108, 10.31], [-3.11, 3.096, 10.303], [-9.282, 4.994, 10.37], [-7.763, 2.511, 11.182], [-7.75, 0.669, 11.154], [-4.657, 0.668, 11.182], [-1.556, 2.528, 11.257], [-4.656, 2.597, 11.269], [-1.59, 0.583, 11.244], [-4.896, 0.12, 12.808], [-1.662, 4.968, 12.946], [-7.005, 0.842, 13.189], [-6.298, 3.394, 13.287], [-1.213, 2.952, 13.501], [-3.697, 3.487, 13.558], [-8.404, 2.535, 13.625], [-5.223, 1.843, 14.285], [-3.19, 0.988, 14.236], [-7.205, 4.444, 15.026], [-8.628, 1.044, 15.307], [-2.188, 2.693, 15.424], [-9.246, 3.477, 15.572], [-3.647, 4.385, 15.913], [-6.032, 1.069, 16.213], [-7.702, 2.446, 16.766], [-5.696, 3.556, 16.641], [-2.548, 1.104, 16.935], [-0.465, 0.17, 17.051], [-2.093, 3.605, 17.532], [-4.566, 1.931, 17.737], [-6.223, 0.153, 18.233], [-8.906, 3.443, 18.324], [-1.199, 1.886, 18.686], [-8.319, 0.97, 18.693], [-5.25, 3.475, 19.394], [-3.049, 4.389, 19.431], [-4.658, 0.98, 19.749], [-7.353, 2.637, 19.854], [-8.995, 4.396, 20.347], [-2.179, 1.141, 20.596], [-3.787, 2.683, 21.037], [-1.717, 3.629, 21.169], [-7.876, 1.085, 21.494], [-5.828, 0.023, 21.33], [-7.468, 3.586, 21.838], [-0.646, 1.897, 22.14]]}}], "notes_on_the_results": {"notes": ["the search could add or remove atoms at the chemical potentials given, as if from a reservoir, and the interface energy includes what that gained; had the two crystals been their only source, with pure elements left over, the same cells would give 2.14 J/m², or less if those elements reacted in turn"]}, "run_times": ["structure search with the learned potential PET-MAD, 2 runs (104 to 157 atoms): 557 to 706 s each on 16 vCPUs (AMD EPYC).", "r²SCAN relaxation in our DFT code, 2 runs (104 to 157 atoms): 123 to 333 s each on 16 vCPUs (AMD EPYC).", "r²SCAN single point in our DFT code (104 atoms): 203 s on 16 vCPUs (AMD EPYC).", "r²SCAN single point in our DFT code (157 atoms): 171 s on 16 vCPUs (Intel Xeon)."]}